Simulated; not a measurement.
{"formula": "La4Ti3O12", "space_group": "P-1", "property": "band gap", "method": {"name": "HSE06, without phonons or spin–orbit coupling, but for the values that name the coupling", "program": "dft"}, "notes": ["Coordinates of k are in the reciprocal axes of the conventional cell."], "caution": "The crystal's structure or ground state is in some doubt; see the notes after the results.", "values": {"band_gap_eV": 4.86, "gap_type": "indirect", "valence_top_at": "zone-boundary point k = (−0.5, 0.5, 0.5)", "conduction_bottom_at": "Γ", "least_direct_gap_eV": 4.98, "least_direct_gap_at": "zone-boundary point k = (0, 0.5, 0)", "band_gap_with_spin_orbit_eV": 4.85}, "measured": ["Measured on La4Ti3O12 (R-3): band gap 3.9 eV (powder, diffuse reflectance).", "Measured on La4Ti3O12 (R-3): band gap 3.95 eV (powder, diffuse reflectance onset).", "Measured on La4Ti3O12 (R-3): optical gap 3.9 eV (at an unstated temperature, from a diffuse-reflectance Tauc plot, on a powder)."], "structure": {"cell": {"a": 6.61, "b": 6.681, "c": 13.215, "alpha": 98.2, "beta": 106.59, "gamma": 95.75}, "sites": [["La", "2i", 0.1134, 0.1314, 0.4108], ["La", "2i", 0.2392, 0.4113, 0.6923], ["La", "2i", 0.2099, 0.396, 0.1767], ["La", "2i", 0.3754, 0.7203, 0.9631], ["Ti", "2i", 0.0468, 0.1607, 0.888], ["Ti", "2i", 0.3188, 0.6389, 0.4418], ["Ti", "2i", 0.505, 0.9822, 0.7021], ["O", "2i", 0.0385, 0.7621, 0.9965], ["O", "2i", 0.0926, 0.4039, 0.8445], ["O", "2i", 0.1031, 0.4291, 0.3377], ["O", "2i", 0.094, 0.7804, 0.4552], ["O", "2i", 0.1673, 0.0225, 0.2211], ["O", "2i", 0.2381, 0.0565, 0.6832], ["O", "2i", 0.4513, 0.5454, 0.1058], ["O", "2i", 0.342, 0.441, 0.5333], ["O", "2i", 0.2976, 0.0696, 0.9363], ["O", "2i", 0.3949, 0.7249, 0.3204], ["O", "2i", 0.455, 0.7601, 0.7703], ["O", "2i", 0.494, 0.1438, 0.4256]], "relaxed_in": "r²SCAN", "starting_structure": "a guess, made by putting other elements into a known structure and scaling its cell"}, "ground_state": {"method": "r²SCAN", "program": "dft", "energy_above_hull_meV_per_atom": 101, "band_gap_eV": 3.64, "magnetic_order": "none"}, "notes_on_the_results": {"notes": ["The gap with spin–orbit coupling is HSE06's, less the 0.01 eV that the coupling takes from the gap in r²SCAN on this structure.", "The remaining notes are on the crystal's structure and ground state.", "The crystal's relaxation moved far from the starting structure.", "Another structure of this formula, a measured one (COD 1526720) in space group R-3, lies 92 meV per atom below the crystal."], "on_the_method": {"known_error": "In our tests on 35 oxides of early transition metals to which it gave over 4 eV, HSE06's gap was always wider than the measured one, mostly an edge of absorption, by 1.0 eV on average."}}, "run_times": {"this_property": ["HSE06 single point with band energies (38 atoms, 12 k-points, bands at 8 k-points): 52 s on 16 vCPUs (AMD EPYC).", "r²SCAN+SOC single point with band energies (38 atoms, 24 k-points, with a search for the band edges over many further k-points): 59 s on 16 vCPUs (AMD EPYC).", "Together these used 30 vCPU-minutes.", "Of these, the runs added for a study of the band edges with spin–orbit coupling (methods run: r²SCAN+SOC) used 16 vCPU-minutes.", "A calculation may also rest on runs that weren't added for it."]}}